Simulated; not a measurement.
{"formula": "PuNb2O8", "space_group": "C2/m", "property": "refractive index and optical absorption", "method": {"name": "r²SCAN by independent particles, moved to HSE06's gap, without excitons, local fields, phonons or spin–orbit coupling", "program": "dft", "known_error": "We have no test on magnets, and in our tests on 54 other crystals with direct gaps over 1.2 eV, it missed the refractive index measured below the gap by 3% on average."}, "notes": ["Spin–orbit coupling, which is left out, splits a partly filled f shell, and may change the gap and this spectrum markedly.", "The onsets share the error of HSE06's gap. We have no test on such magnets, and in our tests on four magnetic dioxides of actinides HSE06 missed the measured gap by 0.3 eV on average.", "The remaining notes are on the crystal's structure and ground state.", "A partly filled 5f shell has several states in r²SCAN, and a calculation can end in one that is up to 0.1 eV per atom above the lowest, with another gap and another ranking of the magnetic orders.", "r²SCAN puts the filled 5f levels of plutonium too high and the empty ones too low, so the real gap may be much wider than r²SCAN's, as it was by 1.5 to 2 eV in our tests of three dioxides.", "With spin–orbit coupling a gap in r²SCAN is usually too narrow, so it needn't be nearer the real one than the gap without.", "r²SCAN can choose the wrong magnetic order, or give one to a crystal that really has none."], "caution": "Some of these results are doubtful; see the notes after them.", "values": {"refractive_index_at_long_wavelengths": 2.19, "electronic_permittivity": 4.8, "refractive_index_at_589_nm": 2.25, "refractive_index_at_589_nm_by_polarisation": {"along b": 2.16, "at 49° from a": 2.2, "at 36° from c": 2.39}, "birefringence_at_long_wavelengths": 0.229, "birefringence_at_589_nm": 0.234, "abbe_number": 25, "onset_of_direct_absorption_at_1_per_μm_eV": 3.38, "onset_above_band_gap_eV": 0.17, "onset_of_direct_absorption_at_10_per_μm_eV": 4.38, "direct_absorption_at_589_nm_per_μm": 0, "efficiency_of_an_ideal_solar_cell_0.5_μm_thick_by_direct_absorption_percent": 1.4}, "structure": {"cell": {"a": 9.281, "b": 5.816, "c": 5.227, "beta": 102.67}, "sites": [["Pu", "2a", 0, 0, 0], ["Nb", "4i", 0.3304, 0, 0.504], ["O", "4i", 0.109, 0, 0.7656], ["O", "4i", 0.4463, 0, 0.2628], ["O", "8j", 0.1692, 0.2153, 0.2915]], "relaxed_in": "r²SCAN", "starting_structure": "a calculated one from the Alexandria database"}, "ground_state": {"method": "r²SCAN", "program": "dft", "energy_above_hull_meV_per_atom": 23, "magnetic_order": "ferromagnetic", "kind_of_order_is_decided_in_this_method": false}, "notes_on_the_results": {"notes": ["Every transition is moved up by 1.66 eV, which makes the least direct gap 3.23 eV, as in HSE06. The band gap in HSE06 is 3.21 eV, and without phonons nothing is absorbed between the two.", "The transition across r²SCAN's least direct gap, at Γ, is forbidden or nearly so: its Kane energy 2|p|²/m is under 0.01 eV. The first transition at that point whose mean Kane energy is 1 eV or more lies 3.01 eV higher.", "Some polarisation reaches 1 per μm at 3.33 eV, and at 3.84 eV all of them do, a spread of 0.50 eV. The first polarisation lies at 48° from c and the last at 34° from a, 89° apart. In between, the strongest absorption falls back to 0.38 per μm, at 3.62 eV.", "Up to 10 eV, the mean ε₂, smoothed by 0.1 eV, has peaks of 1.8 at 4.6 eV, 2.7 at 5.5 eV, 4.1 at 6.4 eV and 6.8 at 8.8 eV.", "The shift exceeds the gap that it corrects, so the strength of the absorption near the edge is uncertain. Where that absorption is strong, the index is uncertain too, even at long wavelengths. In a magnet one shift for all transitions is crude, and those within an ion's own shell, which colour many such crystals, are missing. With Pu, spin–orbit coupling could lower the edge by anything from almost nothing to about 1.2 eV, and no value from this spectrum is corrected for that. If p, d or f levels of Pu form a band edge, spin–orbit coupling mixes them, which can brighten a weak or forbidden transition, though not one that parity forbids, and can shrink the spread between polarisations. r²SCAN misplaces the f levels of Pu, so the transitions from or to them are unreliable.", "The remaining notes are on the crystal's structure and ground state.", "The ground state's moments on plutonium are the spins alone, without the orbital moments that spin–orbit coupling brings. The real moments on plutonium, and their order, may be quite different, or they may vanish.", "The magnetic order is undecided, since the lowest states are too close to rank with confidence.", "The gap depends on the order: in r²SCAN and on the same k-points, another state, with opposed spins and no net moment, has a gap that is 0.05 eV wider."]}, "run_times": {"this_property": ["HSE06 single point with band energies, 2 runs (11 atoms, 50 k-points, bands at 5 k-points, spin-polarised): 2.1 to 2.9 min each on 16 vCPUs (Intel Xeon).", "PBEsol+U single point, 2 runs (11 atoms, 3×3×3 k-mesh, spin-polarised): 8 to 15 s each on 4 vCPUs (Intel Xeon).", "PBEsol+U search for the lowest filling of the orbitals (11 atoms, 3×3×3 k-mesh, spin-polarised, light settings): 50 s on 4 vCPUs (Intel Xeon).", "r²SCAN single point with independent-particle optics, 2 runs (11 atoms, 336 k-points, spin-polarised): 47 s (1 k-point for the optics, 38 empty bands) and 5.2 min (54 empty bands, k·p interpolation between the k-points) on 16 vCPUs (Intel Xeon).", "Together these used 3.0 vCPU-hours."]}}